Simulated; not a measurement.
{"formula": "Fr2VOF4·H2O", "space_group": "C2/c", "property": "Bader charges", "method": {"name": "r²SCAN+U (U = 1 eV on V), with Bader's analysis of the density", "program": "our DFT code", "known_error": "In our tests on over 100 crystals, our DFT code's and VASP's mean charges of an element differed by 0.01 e in the median, and by about 0.3 e at most, in perchlorates, where our DFT code's match a calculation with all the electrons."}, "notes": ["Sites are numbered by element in the order of the structure's list, and are given only where an element's atoms differ by 0.05 e or more.", "A Bader charge is not an oxidation state: in a salt it's usually smaller, and in an alloy it also counts how the atoms share the space.", "Our own script averages the atoms' charges, and gives any maximum of the density on a bond between two like atoms of a non-metal or metalloid to those atoms.", "The values leave out spin–orbit coupling.", "The remaining notes are on the crystal's structure and ground state.", "Nearly all the compounds of Fr from which the hull is built are copies of like elements' compounds, so a missing competing phase is likelier than usual.", "In our tests on five chlorides and bromides, the gap in r²SCAN with a U was up to 1.5 eV too narrow. We have tested no fluoride, whose gap may be several eV too narrow.", "r²SCAN+U can choose the wrong magnetic order, or give one to a crystal that really has none.", "A U can give moments to a compound with one d electron that really has none, as it does the metal SrVO₃, and VO₂, whose ions really pair."], "caution": "The crystal's structure or ground state is in some doubt; see the notes after the results.", "values": {"mean_charges_e": {"Fr": 0.94, "V": 2.24, "O": -1.12, "H": 0.64, "F": -0.79}, "charges_of_unlike_sites_e": {"O1": -0.96, "O2": -1.29}, "mean_basin_volumes_Å3": {"Fr": 38.6, "V": 7.1, "O": 17.0, "H": 1.6, "F": 15.4}}, "structure": {"cell": {"a": 6.591, "b": 15.721, "c": 7.071, "beta": 92.72}, "sites": [["Fr", "4e", 0, 0.0532, 0.25], ["Fr", "4e", 0, 0.7531, 0.25], ["V", "4e", 0, 0.3715, 0.25], ["O", "4e", 0, 0.2682, 0.25], ["O", "4e", 0, 0.5156, 0.25], ["H", "8f", 0.0427, 0.449, 0.8585], ["F", "8f", 0.1662, 0.39, 0.0334], ["F", "8f", 0.2346, 0.3927, 0.4134]], "relaxed_in": "r²SCAN+U (U = 1 eV on V)", "starting_structure": "a guess, made by putting other elements into another crystal's structure, with its cell estimated from like compounds, by learned potentials and a fit to DFT's volumes"}, "ground_state": {"method": "r²SCAN+U", "program": "our DFT code", "energy_above_hull_meV_per_atom": 0, "magnetic_order": "ferromagnetic", "kind_of_order_is_decided_in_this_method": false}, "notes_on_the_results": {"notes": ["The remaining notes are on the crystal's structure and ground state.", "The magnetic order is undecided, since the lowest states are too close to rank with confidence.", "The gap depends on the order: in r²SCAN+U and on the same k-points, another state, with opposed spins and no net moment, has a gap that is 0.07 eV wider."]}, "run_times": {"this_property": ["Our DFT code, r²SCAN+U single point with Bader charges (22 atoms, 108 k-points, spin-polarised): 52 s on 16 vCPUs (Intel Xeon)."]}}